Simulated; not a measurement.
{"formula": "GaAl7N8", "space_group": "Cm", "property": "point defect", "of": {"defect": "O on N's site", "site": ["N", "4b", 0.1471, 0.2547, 0.1709]}, "method": {"name": "r²SCAN supercell at one k-point, searched from several starting structures in PBEsol, corrected for its size, and set against HSE06's band edges, with the energies of the states that are stable or nearly so from a larger supercell of 128 atoms", "program": "VASP 6.6.1, with our DFT code for the band edges and the permittivity, and pydefect 0.10.1 for the correction", "known_error": "Twenty donors' levels were 0.15 eV from measured ones on average, but the seven deeper than 0.1 eV were 0.4 off and the worst 1.4; formation energies were 0.5 eV off for Schottky and Frenkel pairs, nearly all in halides, and a like calculation of neutral oxygen vacancies was 0.8 eV off; those tests had no larger supercell."}, "notes": ["Only the nearest neighbours are listed, so longer bonds may be left out. An element's sites are numbered in the order in which the structure lists them. HSE06 often makes so wide a gap too narrow, by a few tenths of an eV or, in the widest, by over 2 eV, so levels may lie further from one edge or both than is given, and one just inside the true gap may be missed. The edges' error also passes into the formation energies of charged states, and of those with a shallow or localised carrier.", "The remaining notes are on the crystal's structure and ground state.", "The gap in r²SCAN is typically 20 to 30% too narrow, by our tests."], "caution": "Some of these results are doubtful; see the notes after them.", "values": {"host_band_gap_eV": 5.23, "stable_charges": null, "transition_levels": [{"charges": "+1/0", "above_valence_band_eV": null, "below_conduction_band_eV": null}, {"charges": "0/-1", "above_valence_band_eV": null, "below_conduction_band_eV": null}], "formation_energy_with_fermi_level_at_valence_band_top_eV": {"+1": -2.11, "0": null, "-1": 7.1, "-2": 13.04}, "formation_energy_with_fermi_level_in_mid_gap_eV": 0.5, "growth_for_these_energies": {"favours_the_defect": "most", "chemical_potentials_from_elements_at_0_K_eV": {"O": -4.21, "N": -1.31}, "in_equilibrium_with": ["elemental Ga", "solid AlN from the Materials Project", "solid Al₂O₃ from the Materials Project"]}, "unpaired_electrons": {"+1": 0, "0": 1, "-1": 0}}, "structure": {"cell": {"a": 10.018, "b": 6.231, "c": 7.364, "beta": 132.88}, "sites": [["Ga", "2a", 0, 0, 0], ["Al", "2a", 0.0854, 0, 0.6667], ["Al", "2a", 0.5012, 0, 0.0005], ["Al", "2a", 0.5827, 0, 0.666], ["Al", "4b", 0.2511, 0.2502, 0.5007], ["Al", "4b", 0.3348, 0.2494, 0.1681], ["N", "2a", 0.3109, 0, 0.0007], ["N", "2a", 0.3929, 0, 0.6667], ["N", "2a", 0.8053, 0, 1], ["N", "2a", 0.8928, 0, 0.6602], ["N", "4b", 0.0613, 0.2506, 0.5007], ["N", "4b", 0.1471, 0.2547, 0.1709]], "relaxed_in": "r²SCAN", "starting_structure": "an ordered model of a disordered alloy, made by putting other elements into a structure from the Materials Project or the Crystallography Open Database and relaxing it with the learned potential PET-OMat"}, "ground_state": {"method": "r²SCAN", "program": "our DFT code", "energy_above_hull_meV_per_atom": 3, "magnetic_order": "none"}, "notes_on_the_results": {"notes": ["Charges from +1 to −3 were calculated, in a supercell of 64 atoms whose images lie 9.6 Å apart. There, at one mean-value k-point, away from Γ, VASP relaxed 64 defect structures with PBEsol, and then, with r²SCAN, the best at each charge that the defect held. A relaxation stops, often at its first step in the second functional, once it is predicted to gain under 4 meV more in the first or 8 meV in the second, and that gain is counted. One that runs out of steps may have up to 50 meV left. The size correction (after Kumagai and Oba) uses a static permittivity of 7.9 to 9.2 by axis. Each of three sites of N had its own search through the charges. The numbers here are for the site N6, on which the defect costs least in r²SCAN, to within 0.05 eV, at a charge of 0. Of the six sites that N has, only three were calculated.", "Aligned by the mean electrostatic potential, HSE06's valence-band top lies 0.65 eV below r²SCAN's, and its conduction-band bottom 0.09 eV above r²SCAN's, whose gap is 4.49 eV with the supercell's settings. Unless it is said below, a deep level stays put while those edges move, so its depth changes by that edge's shift.", "With r²SCAN, VASP also relaxed the states that are stable or nearly so in a larger supercell, of 128 atoms whose images lie 11.8 Å apart, and corrected them likewise. That changed their energies by +0.03 eV at +1, 0.00 eV at 0 with the electron trapped and +0.07 eV at −1. The results include those changes, while the structures, the relaxation that follows a capture and any other state's energy are the first cell's. Counting from the valence-band top, the first cell alone gave (+1/0) at 4.18 eV; (0/−1) unsettled at 4.99 eV. Not all of that is settled.", "The charges' crossing (+1/−1) lies 4.61 eV above the valence-band top.", "At a charge of +1, it has 3 Al at 1.93 Å and 1 Ga at 2.06 Å, where N had 3 Al at 1.89 Å and 1 Ga at 1.94 Å. At a charge of −1, it has 3 Al at 1.76 to 1.84 Å, where N had 3 Al at 1.89 Å and 1 Ga at 1.94 Å, and lies 0.8 Å off the site. At a charge of 0 the defect has the localised electron. 43% of its orbital is on one Ga, with 16% on one O and 26% in all on three N nearby. The Ga's 3 bonds to N, of 1.91 Å, lengthen by 0.06 Å, and its bond to O, of 2.06 Å, lengthens by 0.40 Å.", "These energies put the crystal 3 meV per atom above its competing phases of other formulas, which is within the functional's error, so it is taken as level with them, which narrows the chemical potentials' range or fixes them.", "The following capture's numbers are only for information, and aren't settled, since the energy of one of its two charges isn't. At a charge of 0 the defect can capture a hole from the valence-band top, which frees 4.16 eV. The atoms then move, by 2.2 amu^½ Å in mass-weighted distance, and give 1.40 eV to phonons, so the emission peaks at 2.76 eV. Of that relaxation, 0.24 eV is the correction for the cell's size, mostly for the ions' polarisation beyond it. The motion and its forces are only those within the cell. By the forces that set off that motion, the phonons' mean energy is 61 meV, and so the Huang–Rhys factor is 23. That makes the band 0.69 eV wide at half its height in the cold, and 0.76 eV at 300 K. The two states' parabolas cross 1.4 eV up, which is the classical barrier to capture without light. Any error in HSE06's gap passes into these energies.", "The levels on the other sites are only for information, and are from r²SCAN's energies in the first supercell, counted from HSE06's valence-band top. On N3 it costs 0.02 eV more in mid-gap, and has (+1/0) at 4.26 eV; (0/−1) unsettled at 4.97 eV. On N5 it costs 0.04 eV more in mid-gap, and has (+1/−1) unsettled at 5.11 eV. So a lower state on another site may have been missed.", "At a charge of 0 the electron is loosely trapped. In our tests such ones came out up to 1.1 eV deeper than in HSE06, so that charge's energy and levels aren't settled.", "These numbers aren't settled, and are only for information. The charges that came out stable are +1, 0 and −1. With the Fermi level at the valence-band top, the formation energy came out at 2.04 eV at a charge of 0. A localised carrier's energy is from an orbital of the distorted cell without it, and moves with its band edge from r²SCAN to HSE06. Counted from the valence-band top, the runs put the level (+1/0) at 4.16 eV and the level (0/−1) at 5.06 eV.", "With the Fermi level at the valence-band top, the formation energy is 19.27 eV at a charge of −3. By these runs that charge is never stable, and in a larger cell the defect may not keep it.", "N₂ and O₂ are taken as no richer than at 1000 K and 1 bar, and all else is at 0 K. With the Fermi level less than 2.11 eV above the valence-band top its energy is below zero, so it would form until it had pushed the Fermi level back."]}, "run_times": {"this_property": ["Our DFT code, r²SCAN single point (16 atoms, 63 k-points): 11 s on 4 vCPUs (Intel Xeon Platinum 8259CL).", "Our DFT code, HSE06 single point (16 atoms, 32 k-points): 27 s on 16 vCPUs (Intel Xeon).", "Our DFT code, r²SCAN single point with band energies (16 atoms, 108 k-points, bands at 4 k-points): 22 s on 4 vCPUs (Intel Xeon Platinum 8259CL).", "Our DFT code, r²SCAN DFPT Γ-point phonons, permittivity and Born charges with their ground state (16 atoms, 63 k-points, 63-point k-mesh for the density and further k-points of its own for the field's response): 81 s on 4 vCPUs (Intel Xeon 6975P-C).", "pydefect, finite-size charge corrections, 80 runs: 1 to 3 s each on 4 vCPUs, summing to 2.5 min.", "Its runs, timed or not, include those on the perfect crystal, and any on an element, but not those behind its hull of competing phases."]}}